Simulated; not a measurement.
{"property": "XPS core-level shifts at a defect", "host": "hafnon, HfSiO₄", "formula": "HfSiO4", "space_group": "I4_1/amd", "defect": "La on a site of Hf next to a vacancy of O", "symbol": "La_Hf–v_O(+1)", "charge": 1, "series": ["Core-level shifts of the host's atoms around a guest on a site of Hf next to a vacancy of O in hafnon, HfSiO₄"], "method": "Every value is calculated by DFT, and not measured, in the plane-wave PAW program VASP 6.6.1. The cell has 180 sites, on a lattice from r²SCAN in our DFT code, with one mean-value k-point, a cutoff of 410 eV and the PAW files Hf_sv_GW, La, O and Si_GW. The start is the lowest state of this charge in an earlier search of many sites, shapes and spins, in r²SCAN and HSE06. Its relaxation is in the meta-GGA r²SCAN, as a closed shell. That state's bonds, charges and core levels are used to choose at most three atoms, within 5.5 Å of the defect. On that structure, r²SCAN, the screened hybrid HSE06 and the GGA PBEsol give each one's binding energy as the difference of two total energies (ΔSCF), without and with a whole core hole. Its electron leaves the cell, the valence electrons relax, and the atoms and the other core electrons are held. The hole has no spin, and there is no spin–orbit coupling. Such an energy holds a constant of the PAW file, so only its shift is given, from a reference in the same supercell. Our own code aligns each cell with the perfect one by its far atoms' core levels, and takes out the potential of a charged defect's images, as Kumagai and Oba's point charges (Phys. Rev. B 89, 195205) in the crystal's calculated static permittivity. Bader charges are from critic2, with the smooth valence density summed in the whole density's basins, so they can differ from all-electron ones. The warm-ups start from neutral atoms' density, which in a charged cell draws a harmless warning from VASP's mixer (BRMIX).", "definitions": "A positive shift is to a higher binding energy. It's that between two peaks of one sample, with one Fermi level, in the limit of few defects. A defect that moves the Fermi level also moves all the peaks together, which isn't counted. A charged defect's own potential is counted, with no screening by free carriers or by a nearby defect of the other sign. The initial-state part is from the Kohn–Sham core level in the ground state, and the screening part is the rest, which is negative where the electrons screen the hole better than at the reference. The final state is the one that an SCF with a closed shell reached, and there are no satellites, widths or intensities. Few atoms lie beside a dilute defect, so a shift doesn't show that its peak could be seen. A small v is a vacancy.", "lab_check": "This method missed its lab check, whose mark was a mean miss of 25%. On 36 shifts of a host's atom with one or two known bonds changed, r²SCAN's mean miss was 0.63 eV, or 56% of the measured shifts' mean size (59% in HSE06 and 52% in PBEsol). Of the 34 that were measured at 0.3 eV or more, it gave 33 the right sign and 1 almost no shift, but it gave the smaller shift of Si–H in silicon the wrong sign. All are lines of O, C, Si, Ge or As, so no metal's line was checked, and none was measured at a lone defect in a bulk crystal. They are of the same bond at a surface, at an interface or in a film, where its strain, screening and charge differ. Our shift was too large in 13 of the 14 where our defect was charged (mostly O–H), and too small in 15 of the 22 where it was neutral. On 6 shifts between two forms of a guest, mostly in heavily doped or implanted samples, r²SCAN's mean miss was 2.55 eV (89%), with every sign right. Most of that miss is from two shifts in SiO₂ between forms of opposite charge, which it made about 2.5 times too large.", "known_error": "In our tests in r²SCAN, a cell about twice as large moved 35 shifts at 16 charged defects by a mean 0.02 eV (1.5% of their mean size) and at most 0.08, and 12 shifts at 6 neutral ones by a mean 0.04 eV (6%) and at most 0.15, at a deep defect in silicon. A cutoff of 600 eV with harder PAW files for the light elements moved 20 shifts by a mean 0.01 eV (0.7%). Like atoms' core levels in the perfect cells differ by up to 0.04 eV, and mostly by under 0.01, so a shift of under 0.1 eV means little. Searching 61 defects again, with three times the random moves, found a lower state at 7 of their 183 stable charges (4%).", "notes": ["La's own line isn't given, as charge that falls into its 4f shell splits that line.", "In our tests on a few gas molecules, this PAW file for Hf, with its frozen core, made Hf 4f shifts from the HfO₂ molecule's line about 0.3 eV (19%) larger than all-electron ΔSCF's in PySCF.", "In our tests on a few gas molecules, the frozen core of this PAW file for Si made Si 2p shifts about 10% larger than all-electron ΔSCF's in PySCF with bonds to F or Cl, and about 20% with bonds to O."], "lines": [{"line": "O 1s", "atom": "O18", "which": "the O whose bonds the defect changes most, or one of several such, which is on or near a site of its own, 4.2 Å from the nearest part of the defect", "neighbours_in_r²SCAN": "2 Si at 1.66 to 1.75 Å and 1 Hf at 2.30 Å", "Bader_charge_in_r²SCAN_e": -1.61, "against": "the line of O in the perfect crystal", "shift_eV": {"r²SCAN": 1.63, "HSE06": 1.63, "PBEsol": 1.51}, "agreement_between_methods": "The three methods agree on the sign. They span 0.12 eV, or 8% of their mean size.", "parts_in_r²SCAN_eV": {"initial_state": 1.43, "screening": 0.2}, "alignment_and_images_included_in_r²SCAN_eV": 0.24, "reference_sites_in_r²SCAN": [{"neighbours": "1 Si at 1.62 Å and 2 Hf at 2.12 to 2.26 Å", "Bader_charge_e": -1.48}]}, {"line": "Hf 4f", "atom": "Hf9", "which": "the Hf whose bonds the defect changes most, or one of several such, which is on or near a site of its own, 2.5 Å from the nearest part of the defect", "neighbours_in_r²SCAN": "7 O at 2.03 to 2.40 Å", "Bader_charge_in_r²SCAN_e": 2.71, "against": "the line of Hf in the perfect crystal", "shift_eV": {"r²SCAN": 0.5, "HSE06": 0.52, "PBEsol": 0.49}, "agreement_between_methods": "The three methods agree on the sign. They span 0.03 eV, or 6% of their mean size.", "parts_in_r²SCAN_eV": {"initial_state": 0.47, "screening": 0.03}, "alignment_and_images_included_in_r²SCAN_eV": 0.26, "reference_sites_in_r²SCAN": [{"neighbours": "8 O at 2.12 to 2.26 Å", "Bader_charge_e": 2.74}]}, {"line": "Si 2p", "atom": "Si10", "which": "of the Si at and around the defect, the one with the largest initial-state shift, which is on or near a site of its own, 2.5 Å from the nearest part of the defect", "neighbours_in_r²SCAN": "4 O at 1.60 to 1.75 Å", "Bader_charge_in_r²SCAN_e": 3.16, "against": "the line of Si in the perfect crystal", "shift_eV": {"r²SCAN": 0.75, "HSE06": 0.77, "PBEsol": 0.7}, "agreement_between_methods": "The three methods agree on the sign. They span 0.07 eV, or 9% of their mean size.", "parts_in_r²SCAN_eV": {"initial_state": 0.76, "screening": -0.01}, "alignment_and_images_included_in_r²SCAN_eV": 0.26, "reference_sites_in_r²SCAN": [{"neighbours": "4 O at 1.62 Å", "Bader_charge_e": 3.19}]}], "structure_in_r²SCAN": {"shape": "One La lies on an 8-fold site of Hf, with 7 O at 2.30 to 2.48 Å. A 3-fold site of O is empty, 2.03 Å from the La. Of the host's other atoms, these have drawn together: Si–O from 3.30 to 1.75 Å. Of the host's other atoms, these have drawn apart: O–Hf from 2.26 to 3.16 Å.", "largest_force_eV_per_Å": 0.03, "triplet_above_the_closed_shell_at_this_structure_and_k_point_eV": 5.0, "nearest_and_most_shifted_atoms": {"columns": "atom, x, y and z (Å from the defect's middle), Bader charge (e), and initial-state shift (eV; Hf 4f, O 1s and Si 2p) from its own site in the perfect crystal, or for one of the defect's own atoms from its reference", "rows": ["La1 0.002 0.998 0.182 +2.21 –", "O2 2.259 1.071 0.594 -1.49 -0.26", "O3 -2.260 1.025 0.587 -1.49 -0.22", "O4 0.001 3.281 -0.146 -1.48 -0.20", "O5 1.291 1.066 -1.870 -1.50 -0.07", "O6 -1.289 1.058 -1.871 -1.50 -0.07", "O7 -0.009 -0.266 2.264 -1.50 +0.17", "O8 -0.004 -3.442 -0.252 -1.52 +0.82", "Hf9 0.001 -2.335 1.873 +2.71 +0.47", "Si10 -0.004 -2.904 -1.758 +3.16 +0.76", "O11 -0.025 2.323 2.274 -1.50 -0.11", "O12 -1.242 -2.031 -2.290 -1.48 +0.21", "O13 1.237 -2.036 -2.297 -1.48 +0.24", "O14 1.972 -2.119 1.245 -1.49 +0.48", "O15 -1.980 -2.138 1.253 -1.49 +0.50", "Si16 0.001 1.117 -2.837 +3.19 +0.06", "O17 -0.006 -4.348 2.153 -1.46 +0.58", "O18 -0.006 -4.005 -3.124 -1.61 +1.43", "Si19 -0.008 -5.589 -2.644 +3.19 +0.60"]}, "primitive_cell_Å": ["3.2906 3.2906 2.9854", "-3.2906 -3.2906 2.9854", "3.2906 -3.2906 -2.9854"], "supercell_matrix": [[3, 1, 1], [-1, 0, 2], [-2, -3, -2]], "nearest_image_Å": 13.7}, "run_times": ["r²SCAN relaxation in VASP, with core levels and a triplet's single point (179 atoms): 1,560 s on 16 vCPUs (Intel Xeon).", "r²SCAN relaxation of the perfect cell in VASP, with core levels (180 atoms): 632 s on 16 vCPUs (AMD EPYC).", "r²SCAN single point in VASP, and its Bader charges in critic2, 2 runs (179 to 180 atoms): 389 to 390 s each on 16 vCPUs (AMD EPYC, Intel Xeon).", "r²SCAN single points without a core hole and with each, in VASP, from a semilocal warm-up, 4 runs (179 to 180 atoms): 908 to 1,919 s each on 16 vCPUs (AMD EPYC).", "HSE06 single point without a core hole, in VASP, from a semilocal warm-up, 2 runs (179 to 180 atoms): 2,858 to 2,915 s each on 16 vCPUs (AMD EPYC).", "HSE06 single point with a core hole, in VASP, from a semilocal warm-up, 6 runs (179 to 180 atoms): 2,060 to 3,236 s each on 16 vCPUs (AMD EPYC, Intel Xeon).", "PBEsol single points without a core hole and with each, in VASP, from a semilocal warm-up, 4 runs (179 to 180 atoms): 298 to 974 s each on 16 vCPUs (AMD EPYC).", "PBEsol single point without a core hole, in VASP, from a semilocal warm-up (180 atoms): 259 s on 16 vCPUs (AMD EPYC)."]}